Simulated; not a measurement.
{"formula": "ZrTe2Br2", "space_group": "C2/m", "property": "effective masses", "method": {"name": "r²SCAN+rVV10 without spin–orbit coupling or phonons, as the bare bands' conductivity masses, averaged over each edge's carriers at 300 K", "program": "The DFT code and BoltzTraP2 26.3.1"}, "notes": ["The layers lie in the ab plane.", "A carrier's mass is the harmonic mean over directions.", "The distance to the next band is the least at one k-point, among the states within 0.1 eV of the edge.", "Spin–orbit coupling on its heavy atoms can change the masses markedly.", "Coordinates of k are in the reciprocal axes of the conventional cell."], "caution": "Some of these results are doubtful; see the notes after them.", "structure": {"cell": {"a": 6.956, "b": 13.037, "c": 7.446, "beta": 114.06}, "sites": [["Zr", "4g", 0, 0.1443, 0], ["Te", "4i", 0.1361, 0, 0.3476], ["Te", "4i", 0.3609, 0, 0.1261], ["Br", "8j", 0.2181, 0.2171, 0.767]], "relaxed_in": "r²SCAN+rVV10", "starting_structure": "a calculated one, made by putting other elements into a structure from the Materials Project or the Crystallography Open Database and relaxing it with the learned potential PET-OMat"}, "values": {"electron_mass_mₑ": 0.32, "electron_masses_by_direction_mₑ": {"along [10−1]": 0.12, "at 4° from [101]": 2.3, "along b": 2.7}, "electron_mass_within_layers_mₑ": 0.31, "electron_density_of_states_mass_mₑ": 1.2, "effective_density_of_conduction_states_at_300_K_per_cm3": 3.3e+19, "conduction_bottom_at": "near k = (0.51, 0.04, −0.49)", "distance_to_the_next_conduction_band_eV": 0.53, "hole_mass_mₑ": 0.92, "hole_masses_by_direction_mₑ": {"at 2° from [101]": 0.44, "at 6° from [10−1]": 1.1, "along b": 16}, "hole_mass_within_layers_mₑ": 1.6, "hole_density_of_states_mass_mₑ": 2.8, "effective_density_of_valence_states_at_300_K_per_cm3": 1.2e+20, "valence_top_at": "near k = (0.29, 0.95, −0.25)", "distance_to_the_next_valence_band_eV": 0.59}, "ground_state": {"method": "r²SCAN+rVV10", "program": "dft", "energy_above_hull_meV_per_atom": 30, "magnetic_order": "none"}, "notes_on_the_results": {"notes": ["The gap of these bands, 0.34 eV, is well under HSE06's with spin–orbit coupling, 0.71, so a light band's mass is probably too light.", "The remaining notes are on the crystal's structure and ground state.", "In r²SCAN+rVV10, a gap as narrow as this crystal's is often half the real one, or less."], "on_the_method": {"known_error": "These bands' gap is far from HSE06's, which our tests don't cover, and a light band's mass can then be off by a factor of two or more."}}, "run_times": {"this_property": ["r²SCAN+rVV10 single point with band energies, 6 runs (10 atoms, 80 k-points): from 9 s (bands at 63 k-points) to 30 s (bands at 320 k-points) on 16 vCPUs, summing to 1.9 min.", "r²SCAN+rVV10 single point with band energies (10 atoms, 80 k-points, bands at 2 k-points): 22 s on 4 vCPUs (Intel Xeon).", "BoltzTraP2, band interpolation and Boltzmann transport (10 atoms, 2 bands, 674 irreducible k-points): 26 s on 4 vCPUs (Intel Xeon).", "Together these used 33 vCPU-minutes."]}}